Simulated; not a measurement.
{"formula": "Sr4CrRe2O12", "space_group": "R-3m", "property": "band gap", "method": {"name": "HSE06, without phonons or spin–orbit coupling", "program": "dft", "known_error": "In our tests HSE06 and r²SCAN disagreed on which magnets are half-metals, as on Co₂MnSi and Co₂FeSi, and we have no test of one spin's gap against measurement."}, "notes": ["HSE06 exaggerates a metal's splitting of the spins, and can make a half-metal of one that really has no such gap, or no moments.", "The calculation keeps the crystal's symmetry, so it could miss a gap that needs orbitals or charges to order, or atoms to pair.", "Spin–orbit coupling, which is left out, can open a gap in a partly filled 4d or 5d shell.", "An atomic sphere holds only a third to three quarters of a 4d or 5d ion's spin.", "The remaining notes are on the crystal's structure and ground state.", "r²SCAN+U can choose the wrong magnetic order, or give one to a crystal that really has none."], "caution": "The crystal's structure or ground state is in some doubt; see the notes after the results.", "structure": {"cell": {"a": 5.504, "c": 26.73}, "sites": [["Sr", "6c", 0, 0, 0.1335], ["Sr", "6c", 0, 0, 0.2905], ["Cr", "3a", 0, 0, 0], ["Re", "6c", 0, 0, 0.4197], ["O", "18h", 0.1637, 0.8363, 0.6248], ["O", "18h", 0.1632, 0.8368, 0.4555]], "relaxed_in": "r²SCAN+U (U = 1 eV on Cr)", "starting_structure": "a guess, made by putting other elements into a known structure and scaling its cell"}, "values": {"band_gap_eV": 0.0, "gap_of_one_spin_eV": 2.91, "sizes_of_the_largest_moments_within_atomic_spheres_μB": {"Cr": 2.36, "Re": 0.21}}, "ground_state": {"method": "r²SCAN+U", "program": "dft", "energy_above_hull_meV_per_atom": 0, "band_gap_eV": 0.0, "band_gap_with_spin_orbit_eV": 0.0, "magnetic_order": "ferromagnetic"}, "notes_on_the_results": {"notes": ["It is a half-metal in HSE06: the majority spin has a gap of 2.91 eV, with the Fermi level about 2.2 eV above the gap's lower edge.", "In r²SCAN+U it is a half-metal too.", "The remaining notes are on the crystal's structure and ground state.", "The Cr ions lie on a symmetry axis and, by a rough count from the net moment, may have their d level partly filled. Uniform strains that split it led to no clearly lower state, but no run started from a Jahn–Teller distortion that alternates from ion to ion. So r²SCAN+U could have missed a gap that needs such a distortion, or an order of the orbitals or charges.", "The ground state's Fermi level lies about 0.3 eV above a gap of about 1.1 eV, with 1 electron between them for every 19 atoms.", "The crystal comes out as a metal with its U, which suits insulators: a U favours moments, and an order of charges or orbitals that would open a gap can be missed."]}, "run_times": {"this_property": ["HSE06 single point with band energies, 2 runs (19 atoms, 64 k-points, bands at 6 k-points, spin-polarised): 1.8 to 3.2 min each on 16 vCPUs (Intel Xeon).", "PBEsol+U single point, 2 runs (19 atoms, 16 k-points, spin-polarised): 7 to 12 s each on 4 vCPUs (Intel Xeon).", "PBEsol+U search for the lowest filling of the orbitals (19 atoms, 16 k-points, spin-polarised, light settings): 3.3 min on 4 vCPUs (Intel Xeon).", "Together these used 94 vCPU-minutes."]}}